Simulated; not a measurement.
{"material": "amorphous SiO₂/largely crystalline HfO₂ with an oxide layer of Sc, at 3.6×10¹⁴ cations/cm²", "family": "thinner and thicker dipole layers between amorphous silica and largely crystalline hafnia", "design": {"dopant": "Sc", "codopant": null, "share": 50, "cations": 4}, "added_cations_1e14_per_cm2": {"Sc": 3.63}, "method": "Learned potentials made this structure. NEP89 quenched the two films, and PET-MAD relaxed them, and then, with every mass set to 25 u, melted the middle of the stack at 5000 K, held it at 3200 K for 4.5 ps, cooled it to 1400 K in 9 ps and then to 100 K, and relaxed it. r²SCAN at 500 eV (PAW, Γ point, dipole correction) then relaxed it for up to 12 steps, towards 0.12 eV/Å. Atoms tagged 0 stayed where the potentials put them, and those tagged 2 moved as one body. The undoped stacks' and crystalline oxides' values were calculated beforehand in the DFT code, with the same PAW files. A threshold shift is the vacuum step of a blank, which is the same stack with a layer of HfO₂, less this stack's. The blank's layer has as many cations as this one. What HSE06 adds to the blank is taken from a blank with eight. No cell was tested for whether bonds still join the silica to the hafnia.", "check_against_measurements": "At this dose the method failed its check. With La, Al and Y, mean shifts from the blank were 0.165 V off, where predicting no shift gives 0.166, though the three came out in the measured order. From the stack with no layer, which wasn't the check's zero, they were 0.05 V off. The measured values were interpolated or scaled from other doses, and the other elements and quantities are unchecked at this one. Measured with Sc alone, in other stacks: −0.05 V for a whole film of its oxide, with fixed charge taken out (Adachi et al., ECS Transactions 11(4), 157, 2007).", "limits": "There is no silicon channel, gate metal or fixed charge, and the layer was put at the interface by hand. The potentials have no explicit long-range electrostatics. PET-MAD's energies favour large dipoles more than r²SCAN's do, so it probably exaggerates differences between layers. The slab's free faces can set its gap. The melt's height is fixed by an assumed volume for each oxide, which the added thickness mostly repeats.", "note": "This is one small glass. Its step scatters from glass to glass by 0.6 to 1.2 V, depending on the layer, so only the mean of many is a prediction. A state's shares are as the DFT code divides it among the atoms, and another division would give other shares.", "zero_of_the_shifts": "The blank only adds HfO₂ to HfO₂, which should shift nothing, yet its vacuum step lies 0.21 ± 0.05 V from that of the stack with no layer, for an unknown cause. So the zero of these shifts is unsure by about that much, and those from the blank were mostly more negative than the measured ones. This layer's mean shift is negative from the blank and positive from the stack with no layer, so the calculation doesn't show which way it moves a threshold.", "threshold_shift_of_all_cells_V": {"mean": -0.007, "standard_error": 0.067, "cells": 128, "mean_from_the_stack_with_no_layer": 0.206}, "r2SCAN": {"vacuum_step_hafnia_less_silica_eV": -1.059, "slab_gap_eV": 4.15, "highest_filled_state_shares": {"Si": 0.0, "O": 0.93, "Hf": 0.05, "Sc": 0.01}, "lowest_empty_state_shares": {"Si": 0.03, "O": 0.32, "Hf": 0.18, "Sc": 0.47}, "threshold_shift_V": -0.121, "largest_force_left_eV_per_angstrom": 1.452, "dopants": {"Sc": {"effective_coordination_number": 5.22, "oxygen_bond_angstrom": 2.096, "share_of_its_oxygens_on_Si": 0.22, "share_of_its_oxygens_on_Hf": 0.89}}, "Si_O_Si_bridges": 44, "oxygens_on_one_Si": 8, "O_O_bonds": 0}, "structure_from_the_learned_potentials": {"cell_angstrom": [10.5, 10.5, 27.0], "elements": "Si O O O O O O O O O Si Si O Si O O O O O Si O O Si Si Si O O Si O O O O O Si Si Si Si O O O Si O Si O O Si O Si O O O O O O O Si Si O O Si O Si Si O O Si O O O O O Si Hf Hf O Hf Hf O O O Hf O Hf O O O O O O O O O O O Hf Hf O O O O O O O O O O O Hf O O O Hf O Hf Hf O Hf O O Hf O Hf Hf O O Hf O O Hf O O Hf Hf O Hf O O O Hf O Hf O O Hf O Sc O O O O Sc Sc Sc O", "tags": "0100100000001111101000011001101000111101010101101010101100100110000111101112121222122222222111221122211212211212121112121222111221112121111212211111111111", "positions_angstrom": [[1.001, 0.464, 6.057], [0.674, 9.05, 9.784], [0.733, 9.462, 5.43], [10.414, 1.648, 5.716], [0.563, 7.906, 12.229], [9.079, 9.995, 8.394], [3.467, 5.588, 7.269], [7.79, 6.24, 5.069], [2.524, 7.428, 5.444], [0.857, 7.606, 7.382], [3.625, 1.691, 6.521], [9.263, 5.832, 5.652], [10.143, 3.385, 11.057], [4.149, 9.609, 11.39], [6.297, 2.313, 12.675], [5.453, 4.024, 16.186], [7.03, 6.802, 11.828], [1.061, 4.887, 7.619], [2.524, 9.476, 11.632], [0.24, 6.236, 8.012], [2.949, 3.075, 7.008], [9.174, 3.035, 7.749], [0.988, 7.881, 5.78], [7.822, 6.074, 13.027], [1.815, 5.621, 10.399], [4.939, 6.402, 5.121], [7.831, 2.153, 5.691], [10.49, 1.833, 11.399], [0.393, 6.093, 9.642], [4.55, 7.909, 7.201], [4.997, 1.896, 10.093], [6.599, 3.22, 7.749], [0.977, 0.293, 7.663], [2.572, 4.368, 7.882], [8.648, 3.985, 10.88], [0.1, 10.33, 8.954], [10.399, 7.898, 13.745], [7.325, 9.007, 10.264], [10.41, 6.859, 5.059], [5.07, 8.355, 11.749], [3.802, 6.824, 6.236], [7.835, 2.645, 10.209], [9.294, 2.764, 6.125], [8.295, 4.812, 9.499], [5.089, 1.95, 5.853], [6.316, 7.824, 10.842], [2.668, 4.512, 9.506], [7.906, 3.385, 8.726], [1.736, 5.029, 11.874], [3.947, 0.714, 7.754], [4.67, 0.411, 12.151], [9.305, 6.053, 7.276], [0.189, 1.062, 9.994], [6.349, 5.993, 7.231], [2.464, 7.132, 10.506], [4.948, 1.945, 11.745], [7.565, 9.588, 8.725], [6.233, 4.165, 5.294], [0.043, 9.496, 14.17], [6.339, 5.727, 5.624], [6.504, 0.295, 8.499], [4.978, 0.624, 9.014], [1.493, 8.342, 10.992], [2.498, 0.951, 5.609], [7.126, 8.416, 7.706], [6.422, 2.822, 6.162], [9.533, 4.225, 5.4], [8.522, 6.726, 16.531], [5.723, 7.097, 9.518], [3.919, 2.913, 12.519], [4.368, 9.851, 9.8], [5.906, 7.376, 7.936], [1.918, 3.75, 13.336], [8.791, 2.855, 17.753], [3.429, 4.335, 14.603], [8.792, 6.966, 21.512], [5.103, 8.204, 17.809], [1.789, 8.22, 19.928], [10.429, 4.094, 18.35], [1.792, 0.245, 20.122], [3.541, 9.632, 20.411], [5.291, 8.22, 19.93], [7.8, 1.16, 13.481], [0.044, 5.816, 21.935], [3.541, 3.009, 21.883], [8.792, 5.493, 20.126], [0.041, 8.256, 21.884], [5.29, 2.969, 19.926], [7.037, 3.008, 21.882], [7.041, 8.258, 21.887], [3.543, 0.569, 21.936], [1.662, 1.288, 15.166], [3.702, 4.14, 18.266], [5.143, 1.585, 15.642], [3.542, 4.381, 20.411], [0.041, 9.63, 20.414], [1.769, 4.611, 16.672], [6.95, 5.494, 14.276], [0.042, 3.007, 21.88], [7.04, 0.568, 21.941], [1.792, 2.97, 19.926], [7.027, 9.065, 18.179], [0.045, 1.751, 17.424], [3.542, 5.818, 21.938], [3.293, 7.066, 17.304], [8.79, 8.22, 19.93], [5.293, 0.244, 20.122], [8.97, 8.22, 17.789], [7.006, 10.111, 14.203], [5.29, 5.495, 20.123], [8.334, 4.699, 12.268], [7.041, 9.631, 20.416], [3.525, 9.416, 18.367], [1.793, 6.965, 21.51], [5.246, 2.678, 17.704], [7.014, 1.562, 17.709], [7.007, 0.064, 16.196], [8.79, 0.244, 20.127], [3.358, 1.733, 17.53], [5.292, 1.716, 21.51], [5.684, 6.504, 16.97], [8.791, 1.716, 21.511], [5.291, 6.966, 21.512], [7.04, 5.819, 21.936], [0.45, 4.323, 14.416], [3.474, 0.208, 15.976], [8.21, 1.633, 15.319], [0.042, 0.568, 21.937], [1.792, 1.717, 21.509], [0.04, 9.469, 18.311], [1.807, 9.548, 16.41], [1.768, 8.214, 17.858], [7.04, 4.381, 20.411], [8.818, 9.665, 16.397], [0.042, 4.381, 20.41], [5.194, 9.547, 16.339], [7.08, 4.151, 18.216], [8.869, 4.161, 16.242], [7.14, 5.322, 16.321], [1.794, 5.495, 20.12], [0.015, 5.47, 16.073], [3.537, 8.259, 21.881], [8.79, 2.97, 19.928], [1.697, 2.982, 17.815], [9.369, 1.075, 12.274], [5.042, 3.192, 14.345], [8.95, 7.137, 13.514], [0.234, 6.946, 17.65], [1.327, 1.903, 12.341], [3.334, 10.032, 14.178], [3.731, 5.279, 16.547], [0.146, 0.119, 16.196], [1.668, 0.139, 13.517], [0.596, 7.008, 14.89]]}, "structure_after_r2SCAN": {"cell_angstrom": [10.5, 10.5, 27.0], "elements": "Si O O O O O O O O O Si Si O Si O O O O O Si O O Si Si Si O O Si O O O O O Si Si Si Si O O O Si O Si O O Si O Si O O O O O O O Si Si O O Si O Si Si O O Si O O O O O Si Hf Hf O Hf Hf O O O Hf O Hf O O O O O O O O O O O Hf Hf O O O O O O O O O O O Hf O O O Hf O Hf Hf O Hf O O Hf O Hf Hf O O Hf O O Hf O O Hf Hf O Hf O O O Hf O Hf O O Hf O Sc O O O O Sc Sc Sc O", "tags": "0100100000001111101000011001101000111101010101101010101100100110000111101112121222122222222111221122211212211212121112121222111221112121111212211111111111", "positions_angstrom": [[1.001, 0.464, 6.057], [0.702, 9.088, 9.836], [0.733, 9.462, 5.43], [10.414, 1.648, 5.716], [0.649, 7.793, 12.233], [9.079, 9.995, 8.394], [3.467, 5.588, 7.269], [7.79, 6.24, 5.069], [2.524, 7.428, 5.444], [0.857, 7.606, 7.382], [3.625, 1.691, 6.521], [9.263, 5.832, 5.652], [10.157, 3.331, 11.16], [4.175, 9.583, 11.371], [6.122, 2.319, 12.789], [5.259, 3.551, 15.676], [7.117, 6.761, 11.614], [1.061, 4.887, 7.619], [2.573, 9.452, 11.721], [0.24, 6.236, 8.012], [2.949, 3.075, 7.008], [9.174, 3.035, 7.749], [0.988, 7.881, 5.78], [7.777, 6.063, 12.893], [1.852, 5.695, 10.341], [4.939, 6.402, 5.121], [7.831, 2.153, 5.691], [10.297, 1.715, 11.424], [0.398, 6.118, 9.632], [4.55, 7.909, 7.201], [5.041, 1.9, 9.991], [6.599, 3.22, 7.749], [0.977, 0.293, 7.663], [2.572, 4.368, 7.882], [8.664, 3.954, 10.879], [0.095, 10.314, 8.954], [10.38, 7.767, 13.71], [7.305, 9.027, 10.247], [10.41, 6.859, 5.059], [5.078, 8.309, 11.741], [3.802, 6.824, 6.236], [7.86, 2.627, 10.198], [9.294, 2.764, 6.125], [8.341, 4.793, 9.502], [5.089, 1.95, 5.853], [6.31, 7.833, 10.795], [2.68, 4.533, 9.5], [7.906, 3.385, 8.726], [1.748, 5.163, 11.827], [3.947, 0.714, 7.754], [4.861, 0.359, 12.023], [9.305, 6.053, 7.276], [0.081, 1.051, 9.998], [6.349, 5.993, 7.231], [2.508, 7.193, 10.41], [4.94, 1.916, 11.619], [7.565, 9.588, 8.725], [6.233, 4.165, 5.294], [-0.093, 9.393, 14.033], [6.339, 5.727, 5.624], [6.504, 0.295, 8.499], [4.977, 0.584, 8.993], [1.543, 8.356, 11.023], [2.498, 0.951, 5.609], [7.126, 8.416, 7.706], [6.422, 2.822, 6.162], [9.533, 4.225, 5.4], [8.332, 6.172, 16.336], [5.673, 7.108, 9.497], [3.686, 2.697, 12.222], [4.344, 9.814, 9.767], [5.906, 7.376, 7.936], [1.662, 3.659, 13.034], [8.557, 2.396, 17.357], [3.061, 3.778, 14.442], [8.57, 6.544, 21.124], [4.882, 7.69, 17.458], [1.566, 7.798, 19.54], [10.126, 3.746, 17.845], [1.569, -0.177, 19.734], [3.319, 9.21, 20.023], [5.069, 7.798, 19.542], [7.719, 1.243, 13.634], [-0.178, 5.394, 21.548], [3.319, 2.587, 21.495], [8.569, 5.071, 19.738], [-0.181, 7.834, 21.496], [5.067, 2.547, 19.538], [6.815, 2.586, 21.494], [6.818, 7.836, 21.499], [3.32, 0.147, 21.548], [1.414, 1.292, 15.589], [3.605, 3.782, 17.879], [5.151, 1.068, 15.809], [3.319, 3.959, 20.023], [-0.181, 9.208, 20.026], [1.555, 4.245, 16.44], [6.756, 5.638, 14.042], [-0.18, 2.585, 21.493], [6.818, 0.146, 21.553], [1.569, 2.548, 19.538], [6.792, 8.646, 17.832], [-0.249, 1.244, 17.533], [3.32, 5.396, 21.551], [3.084, 6.702, 16.865], [8.568, 7.798, 19.542], [5.071, -0.178, 19.734], [8.745, 7.709, 17.473], [6.874, 10.149, 14.042], [5.068, 5.073, 19.735], [8.273, 4.621, 12.26], [6.818, 9.209, 20.028], [3.295, 9.031, 17.94], [1.57, 6.543, 21.122], [5.184, 2.371, 17.452], [6.877, 1.066, 17.608], [6.784, -0.385, 16.11], [8.568, -0.178, 19.739], [3.258, 1.342, 17.536], [5.07, 1.294, 21.122], [5.484, 5.976, 16.776], [8.569, 1.294, 21.123], [5.068, 6.544, 21.124], [6.817, 5.397, 21.548], [0.216, 4.2, 14.147], [3.361, -0.161, 16.227], [8.438, 1.139, 15.521], [-0.18, 0.146, 21.549], [1.57, 1.295, 21.122], [-0.181, 9.039, 17.9], [1.607, 9.26, 15.993], [1.518, 7.794, 17.377], [6.818, 3.96, 20.023], [8.558, 9.07, 16.049], [-0.18, 3.959, 20.023], [5.011, 9.017, 15.988], [6.818, 3.691, 17.842], [8.557, 3.706, 15.766], [6.878, 4.882, 15.884], [1.572, 5.073, 19.732], [-0.262, 5.046, 15.95], [3.315, 7.837, 21.494], [8.568, 2.548, 19.54], [1.444, 2.444, 17.31], [9.079, 1.053, 12.226], [4.423, 2.334, 14.239], [8.942, 7.061, 13.383], [0.006, 6.516, 17.502], [1.08, 1.689, 12.441], [3.403, 10.688, 14.14], [3.512, 4.852, 16.213], [-0.267, -0.235, 16.151], [1.526, 0.164, 13.763], [0.462, 6.885, 14.943]]}, "run_times": ["melt and quench of 2 cells with the learned potential PET-MAD, 64 runs (154 atoms): 1,883 to 4,346 s each on 4 vCPUs (AMD EPYC, Intel Xeon).", "r²SCAN relaxation, 128 runs (154 atoms): 101 to 874 s each on 16 vCPUs (AMD EPYC, Intel Xeon).", "HSE06 single point, 4 runs (154 atoms): 328 to 434 s each on 16 vCPUs (AMD EPYC)."]}